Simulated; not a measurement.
{"formula": "RbTlNpSe3", "space_group": "P2_1/m", "property": "effective masses", "method": {"name": "r²SCAN+rVV10 without spin–orbit coupling or phonons, as the bare bands' conductivity masses, averaged over each edge's carriers at 300 K", "program": "The DFT code and BoltzTraP2 26.3.1", "known_error": "We have no test on magnets or on bands as narrow as its electrons', whose masses depend strongly on the functional, and whose real carriers often hop as small polarons."}, "notes": ["The layers lie in the ab plane.", "A carrier's mass is the harmonic mean over directions.", "The distance to the next band is the least at one k-point, among the states within 0.1 eV of the edge.", "The moments are held in their order, which a real crystal may have lost at 300 K. Another order, even of nearly the same energy, can halve or double a heavy mass.", "Values are capped at 50 mₑ. A heavier mass is only rough, and the interpolation's noise can make it far too light.", "In reality an actinide's 5f bands are much changed by spin–orbit coupling and by correlation, which are left out, so the figures for any edge that is made of them are only a rough guide.", "The remaining notes are on the crystal's structure and ground state.", "A partly filled 5f shell has several states in r²SCAN, and a calculation can end in one that is up to 0.1 eV per atom above the lowest, with another gap and another ranking of the magnetic orders.", "The ground state's moments on neptunium are the spins alone, without the orbital moments that spin–orbit coupling brings. The real moments on neptunium, and their order, may be quite different, or they may vanish.", "r²SCAN puts the filled 5f levels of neptunium too high and the empty ones too low, so the real gap may be much wider than r²SCAN's.", "The ground state's band edges weren't searched for again with spin–orbit coupling, so its gap with that may be too wide. The ground state's two gaps alone don't show whether spin–orbit coupling has inverted the bands.", "With spin–orbit coupling a gap in r²SCAN+rVV10 is usually too narrow, unless the bands are inverted, so it needn't be nearer the real one than the gap without.", "r²SCAN+rVV10 can choose the wrong magnetic order, or give one to a crystal that really has none."], "caution": "Some of these results are doubtful; see the notes after them.", "structure": {"cell": {"a": 8.519, "b": 4.266, "c": 10.568, "beta": 95.37}, "sites": [["Rb", "2e", 0.0908, 0.25, 0.1798], ["Tl", "2e", 0.7575, 0.25, 0.5024], ["Np", "2e", 0.4118, 0.25, 0.8307], ["Se", "2e", 0.1381, 0.25, 0.6787], ["Se", "2e", 0.4695, 0.25, 0.3071], ["Se", "2e", 0.6956, 0.25, 0.0089]], "relaxed_in": "r²SCAN+rVV10", "starting_structure": "a calculated one from the Alexandria database"}, "values": {"electron_mass_mₑ": 16, "electron_masses_by_direction_mₑ": {"along b": 5.9, "along c": "over 50", "normal to the bc plane": "over 50"}, "electron_mass_within_layers_mₑ": 12, "electron_density_of_states_mass_mₑ": 15, "effective_density_of_conduction_states_at_300_K_per_cm3": 1.4e+21, "distance_to_the_next_conduction_band_of_its_spin_eV": 0.0, "hole_mass_mₑ": 2.3, "hole_masses_by_direction_mₑ": {"along c": 1.5, "along b": 1.8, "normal to the bc plane": 15}, "hole_mass_within_layers_mₑ": 3.2, "hole_density_of_states_mass_mₑ": 1.8, "effective_density_of_valence_states_at_300_K_per_cm3": 5.9e+19, "distance_to_the_next_valence_band_of_its_spin_eV": 0.1}, "ground_state": {"method": "r²SCAN+rVV10", "program": "dft", "energy_above_hull_meV_per_atom": 7, "magnetic_order": "antiferromagnetic", "kind_of_order_is_decided_in_this_method": false}, "notes_on_the_results": {"notes": ["Spin–orbit coupling, which is left out, takes much of r²SCAN+rVV10's gap, so the real masses may be far from these, and even several times lighter.", "Electrons: 5.90 mₑ along b, 61 along c and 1800 normal to the bc plane, with a harmonic mean of 16.1. Within the layers the mass runs from 5.90 mₑ along b to 1500 along a, with a harmonic mean of 11.7, or 10.5 with the heavier counted as 50. Their density-of-states mass, with all bands and valleys, is 14.7 mₑ. Two bands of one spin meet at the edge, to within 5 meV.", "The gap of these bands, 0.87 eV, is well under HSE06's, 1.69, so their edges may be other states than the real ones, or have other shapes.", "The magnetic cell is twice as large as the crystal's primitive cell. That folds the bands, so the next band can be the same one, brought from another wavevector.", "The remaining notes are on the crystal's structure and ground state.", "The magnetic order is undecided, since the lowest states are too close to rank with confidence.", "The gap depends on the order: in r²SCAN+rVV10 and on the same k-points, another state, with a net moment of 0.8 μB per formula unit, has a gap that is 0.08 eV narrower."]}, "run_times": {"this_property": ["r²SCAN+rVV10 single point with band energies, 6 runs (24 atoms, 64 k-points, spin-polarised): from 12 min (bands at 1 k-point) to 41 min (bands at 320 k-points) on 16 vCPUs (Intel Xeon), summing to 2.0 h.", "BoltzTraP2, band interpolation and Boltzmann transport (24 atoms, 24 bands, 251 irreducible k-points): 6 s on 4 vCPUs (Intel Xeon).", "Together these used 32 vCPU-hours."]}}